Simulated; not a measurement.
{"formula": "Bi4Ge3O12", "space_group": "I-43d", "property": "point defect", "of": {"defect": "Pb on Bi's site"}, "method": {"name": "HSE06 supercell at one k-point, with the atoms held where r²SCAN left them after a search in PBEsol, and corrected for its size", "program": "VASP 6.6.1, with our DFT code for the band gap and the permittivities, and pydefect 0.10.1 for the correction", "known_error": "Only two deep acceptors' levels were checked, which were 0.06 and 0.13 eV deeper than measured; it binds localised holes less deeply than our study in r²SCAN, by up to 2 eV in the widest gaps."}, "notes": ["Spin–orbit coupling is left out, and could move a level in the 6p shell of Pb by half an eV or more, though hardly one in its 6s shell.", "Only the nearest neighbours are listed, so longer bonds may be left out.", "The remaining notes are on the crystal's structure and ground state.", "With spin–orbit coupling a gap in r²SCAN is usually too narrow, so it needn't be nearer the real one than the gap without."], "caution": "Some of these results are doubtful; see the notes after them.", "values": {"host_band_gap_eV": 4.96, "stable_charges": [1, 0, -1], "transition_levels": [{"charges": "+1/0", "above_valence_band_eV": 1.05, "below_conduction_band_eV": 3.9}, {"charges": "0/-1", "above_valence_band_eV": 1.17, "below_conduction_band_eV": 3.78}]}, "structure": {"cell": {"a": 10.543}, "sites": [["Bi", "16c", 0.0865, 0.0865, 0.0865], ["Ge", "12a", 0.375, 0, 0.25], ["O", "48e", 0.0383, 0.1238, 0.6804]], "relaxed_in": "r²SCAN", "starting_structure": "a measured one from the Crystallography Open Database"}, "ground_state": {"method": "r²SCAN", "program": "our DFT code", "energy_above_hull_meV_per_atom": 0, "magnetic_order": "none"}, "notes_on_the_results": {"notes": ["Charges from +1 to −1 were calculated, in a supercell of 76 atoms whose images lie 10.5 Å apart. There, at one k-point, VASP relaxed seven defect structures with PBEsol, and then, with r²SCAN, the best at each charge that the defect held. A relaxation stops, often at its first step in the second functional, once it is predicted to gain under 4 meV more in the first or 8 meV in the second, and that gain is counted. One that runs out of steps may have up to 50 meV left. The size correction (after Kumagai and Oba) uses a static permittivity of 15.5.", "VASP then ran HSE06 on four of the defect's structures and on the perfect cell, with the atoms held. Those are the states that were stable in r²SCAN or might become so, and the hybrid hasn't tested any other charge. The valence-band top is the perfect cell's highest level, moved by r²SCAN's step from its k-point to the true top, and the gap of 5.0 eV is HSE06's by our DFT code. These values leave out spin–orbit coupling, which narrows the ground state's gap by 0.47 eV.", "As the Fermi level rises through the gap, the defect's charge goes from +1 to 0, then −1. (+1/0) lies 1.05 eV above the valence-band top and 3.90 eV below the conduction-band bottom. (0/−1) lies 1.17 eV above the valence-band top and 3.78 eV below the conduction-band bottom.", "Counting from the valence-band top, the study from r²SCAN's energies, in the same gap, has (+1/0) unsettled at 0.89 eV; (0/−1) at 1.37 eV.", "At a charge of −1, it has 6 O at 2.34 to 2.65 Å, where Bi had 6 O at 2.18 to 2.61 Å. At a charge of 0, with one unpaired electron and 32% of the atoms' spin on one Pb, it has 6 O at 2.23 to 2.55 Å, where Bi had 6 O at 2.18 to 2.61 Å. At a charge of +1, it has 6 O at 2.16 to 2.38 Å, where Bi had 6 O at 2.18 to 2.61 Å.", "The study in r²SCAN traps a hole 1.37 eV from the valence-band top, at a charge of 0. Methods can differ by half an eV or more on such a carrier, even on one structure.", "The charge 0 is stable by only 0.06 eV, which is within this method's error, so it may not be stable at all. In such a compound of Bi, HSE06's gap may be too wide as well as too narrow, and the levels' depths err with it.", "The remaining notes are on the crystal's structure and ground state.", "The ground state's band edges weren't searched for again with spin–orbit coupling, so its gap with that may be too wide.", "Without spin–orbit coupling, a wide gap in r²SCAN of an oxide of Bi is typically within about 10% of the measured edge of absorption."]}, "run_times": {"this_property": ["Our DFT code, HSE06 single point with band energies (38 atoms, 2×2×2 k-mesh, bands at 2 k-points): 2.6 min on 16 vCPUs (Intel Xeon).", "Our DFT code, r²SCAN single point with band energies (38 atoms, 32 k-points, bands at 4 k-points): 48 s on 4 vCPUs (Intel Xeon).", "Our DFT code, r²SCAN DFPT Γ-point phonons, permittivity and Born charges with their ground state (38 atoms, 3×3×3 k-mesh): 12 min on 16 vCPUs (Intel Xeon).", "pydefect, finite-size charge corrections, 15 runs: 2 to 6 s each on 4 vCPUs (Intel Xeon), summing to 42 s.", "Its runs, timed or not, include those on the perfect crystal, and the semilocal search for the defect's structures."]}}